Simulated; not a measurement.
{"formula": "Sc3Zr", "space_group": "Imm2", "property": "magnetic moments under pressure", "method": {"name": "r²SCAN, from cells of slightly less and more volume with the shape and atoms relaxed, at 0 K", "program": "dft", "known_error": "In our tests of r²SCAN on three strongly magnetic metals, the net moment's fall with pressure was within 12% of the measured one in two of them, but three times too small in YFe₂, and in 29 crystals whose d ln m/d ln V was 1 or more, another meta-GGA found no magnetic order in half, and typically differed by a factor of two in the rest."}, "caution": "The crystal's structure or ground state is in some doubt; see the notes after the results.", "structure": {"cell": {"a": 3.273, "b": 10.348, "c": 5.745}, "sites": [["Sc", "2a", 0, 0, 0], ["Sc", "4d", 0, 0.2497, 0.3244], ["Zr", "2b", 0, 0.5, 0.9884]], "relaxed_in": "r²SCAN", "starting_structure": "a calculated one from the Alexandria database"}, "values": {"log_moment_slope_with_log_volume": 0.49, "hydrostatic_bulk_modulus_GPa": 65.0}, "ground_state": {"method": "r²SCAN", "program": "dft", "energy_above_hull_meV_per_atom": 19, "magnetic_order": "ferromagnetic"}, "notes_on_the_results": {"notes": ["With 2% less and more volume (steps of 0.02 in ln V), and the shape and atoms relaxed, in the same magnetic order, the pressure changes by +1.34 and −1.26 GPa, which is a bulk modulus of 65.0 GPa. Each 1% of volume changes a by 0.32%, b by 0.36% and c by 0.32%.", "The integral of the spin density's size, which is 0.33 μB per atom, changes by −0.84% when squeezed and by +1.11% when stretched, so d ln m/d ln V is 0.49. The net moment changes by +0.015 and −0.023 μB per formula unit.", "The remaining notes are on the crystal's structure and ground state.", "DFT often gives a metal weak moments that the real one lacks, so this one's may not be real."]}, "run_times": {"this_property": ["r²SCAN relaxation in a fixed cell, 8 runs (4 atoms, 2,304 k-points, spin-polarised): from 43 s (1 step) to 2.2 min (3 steps) on 16 vCPUs (Intel Xeon), summing to 13 min."]}}